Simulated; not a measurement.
{"formula": "Pb2(HF2)F3", "space_group": "Cmcm", "property": "relaxed structure and formation energy", "method": {"name": "r²SCAN+rVV10", "program": "dft", "known_error": "On layered crystals in our tests, it missed measured formation enthalpies by 0.08 eV per atom and volumes by 1.9% on average; but in 131 F-rich crystals, r²SCAN+rVV10, mostly without a U, made every volume smaller than the measured one, by 6% on average. Its competing phases and elements may have used any of our builds. Put on one zero, their energies agreed within 0.13 meV per atom in nine of ten, but about one magnetic run in fifty ended in another state."}, "notes": ["A learned potential took the relaxation's first steps, and DFT finished it. No distortion of lower symmetry was looked for, except any that an order of spins or orbitals brings, so the crystal may be unstable against one.", "The values with spin–orbit coupling rest on a further run, with no atom moved. All the others leave it out. In our tests on four compounds of Pb, formation energies lay 0.12 eV per atom below measured enthalpies on average without the coupling, and 0.03 below with it.", "The hull is built from a list of measured and predicted phases of these elements, in the same method. Most of those were relaxed by a learned potential and then loosely by DFT, which in a few left the potential's cell as it was.", "Without spin–orbit coupling, which lowers free atoms of Tl, Pb, Bi and Po, the cohesive energy is too high.", "A label such as F1 counts that element's sites, in the structure's order.", "The formation energy is relative to fcc Pb, H₂ molecules and F₂ molecules.", "Our list of phases has no other structure of this formula, so none was compared.", "Without spin–orbit coupling, the gap in r²SCAN+rVV10 of a halide of Tl or Pb is typically about 10% too narrow.", "With spin–orbit coupling a gap in r²SCAN+rVV10 is usually too narrow, so it needn't be nearer the real one than the gap without."], "structure": {"cell": {"a": 4.581, "b": 15.199, "c": 9.929}, "sites": [["Pb", "8f", 0, 0.1462, 0.0282], ["H", "4c", 0, 0.9973, 0.25], ["F", "4c", 0, 0.1809, 0.25], ["F", "8f", 0, 0.0025, 0.6362], ["F", "8f", 0, 0.3041, 0.5262]], "relaxed_in": "r²SCAN+rVV10", "before_relaxation": {"source": "a calculated one from the Alexandria database", "space_group": "Cmcm", "cell": {"a": 4.685, "b": 14.903, "c": 10.49}, "sites": [["Pb", "8f", 0, 0.1456, 0.0384], ["H", "4c", 0, 0.9859, 0.25], ["F", "4c", 0, 0.1849, 0.25], ["F", "8f", 0, 0.0128, 0.6405], ["F", "8f", 0, 0.3064, 0.5225]]}}, "values": {"formation_energy_eV_per_atom": -2.251, "energy_above_hull_meV_per_atom": 134, "cohesive_energy_eV_per_atom": 3.87, "band_gap_eV": 4.4, "gap_is_direct": false, "least_direct_gap_eV": 4.59, "density_g_per_cm3": 4.9, "volume_Å3_per_atom": 21.6, "magnetic_order": "none", "formation_energy_with_spin_orbit_eV_per_atom": -2.16, "band_gap_with_spin_orbit_eV": 4.15, "least_direct_gap_with_spin_orbit_eV": 4.17, "dimensions_of_bonding": 2, "is_polar": false, "nearest_neighbours_Å": {"H–F": 1.13, "Pb–F": 2.26}, "neighbours": {"Pb": "6 F at 2.26 to 2.73 Å", "H": "2 F at 1.13 Å (180° apart)", "F1": "2 Pb at 2.26 Å (153° apart)", "F2": "1 H at 1.13 Å and 2 Pb at 2.50 and 2.73 Å (Pb–F–Pb 118°)", "F3": "3 Pb (2 at 2.41 and 1 at 2.46 Å)"}, "shortest_distances_of_other_pairs_Å": {"Pb–Pb": 3.94}, "lowest_mixture_of_other_formulas": [{"formula": "PbHF3", "space_group": "P2_1/m", "share_of_atoms": 0.625, "formation_energy_eV_per_atom": -2.261, "structure_is_from": "OQMD"}, {"formula": "PbF2", "space_group": "Pnma", "share_of_atoms": 0.375, "formation_energy_eV_per_atom": -2.591, "structure_is_from": "the Materials Project"}], "energy_above_that_mixture_meV_per_atom": 134}, "notes_on_the_results": {"notes": ["Through its 6 F, Pb shares edges with 3 Pb, and corners with 3 Pb (Pb–F–Pb 144 to 153°).", "The strongest bonds, judged by their lengths, form layers, and the shortest contact between those is F–F at 2.71 Å.", "No moments survive from a start with parallel spins.", "The band gap is indirect, from a point near k = (0.44, 0, 0) to Γ. The least direct gap lies at Γ. Here k is in the reciprocal axes of the conventional cell."]}, "run_times": {"relaxation_and_ground_state": ["The learned potential PET-MAD, first guess at the structure, which DFT may not use (16 atoms): 9 s on 4 vCPUs (AMD EPYC).", "r²SCAN+rVV10 single point, 2 runs (16 atoms): 8 s (24 k-points) and 17 s (45 k-points, spin-polarised) on 4 vCPUs (Intel Xeon).", "r²SCAN+rVV10 relaxation, 2 runs (16 atoms): 7 s (45 k-points, 7 steps) and 9 s (120 k-points, 2 steps) on 16 vCPUs (Intel Xeon).", "r²SCAN+rVV10 single point with band energies, 2 runs (16 atoms, 45 k-points): 5 s (bands at 23 k-points) and 7 s (bands at 50 k-points) on 16 vCPUs (Intel Xeon).", "r²SCAN+rVV10+SOC single point with band energies, 2 runs (16 atoms, 24 k-points): 8 s (bands at 12 k-points) and 20 s (with a search for the band edges over many further k-points) on 16 vCPUs (Intel Xeon).", "Together these used 17 vCPU-minutes."]}}